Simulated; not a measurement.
{"formula": "C8H16", "space_group": "P2_1/c", "property": "band gap", "method": {"name": "HSE06, without phonons or spin–orbit coupling, but for the values that name the coupling", "program": "dft", "known_error": "In our tests on crystals of molecules or rare-gas atoms, HSE06's gap was 2 to 4.6 eV narrower than our G₀W₀'s and 3.8 narrower than one measured band gap, though 0.3 above one edge of absorption."}, "notes": ["HSE06's band edges were sought on its k-mesh, at points where the ground state's bands lie at or near their edges, and where its own levels pointed to a narrower gap. So a place that symmetry doesn't fix is usually taken from those bands, and is only rough.", "Coordinates of k are in the reciprocal axes of the conventional cell."], "values": {"band_gap_eV": 7.84, "gap_type": "indirect", "valence_top_at": "zone-boundary point k = (0.5, 0, 0)", "conduction_bottom_at": "near k = (0, 0.39, 0.02)", "least_direct_gap_eV": 7.9, "least_direct_gap_at": "zone-boundary point k = (0.5, 0, 0)", "band_gap_with_spin_orbit_eV": 7.84}, "structure": {"cell": {"a": 5.906, "b": 5.316, "c": 11.47, "beta": 103.34}, "sites": [["C", "4e", 0.042, 0.0422, 0.1293], ["C", "4e", 0.1332, 0.1537, 0.933], ["C", "4e", 0.2367, 0.0867, 0.064], ["C", "4e", 0.4042, 0.2112, 0.6264], ["H", "4e", 0.0485, 0.7215, 0.3666], ["H", "4e", 0.047, 0.1623, 0.4299], ["H", "4e", 0.1166, 0.5129, 0.7222], ["H", "4e", 0.2721, 0.1764, 0.885], ["H", "4e", 0.3114, 0.0335, 0.6285], ["H", "4e", 0.3331, 0.5907, 0.5656], ["H", "4e", 0.4843, 0.2369, 0.2189], ["H", "4e", 0.4566, 0.6766, 0.9201]], "relaxed_in": "r²SCAN+rVV10", "starting_structure": "a measured one from the Crystallography Open Database"}, "ground_state": {"method": "r²SCAN+rVV10", "program": "dft", "energy_above_hull_meV_per_atom": 31, "band_gap_eV": 6.8, "magnetic_order": "none"}, "notes_on_the_results": {"notes": ["Spin–orbit coupling doesn't change the gap in r²SCAN on this structure, and so is taken not to change HSE06's.", "The remaining notes are on the crystal's structure and ground state.", "Its volume ends 8% smaller than in the measured structure from which it began. The calculation leaves out thermal and zero-point expansion."]}, "run_times": {"this_property": ["HSE06 single point with band energies (48 atoms, 18 k-points, bands at 9 k-points): 17 s on 16 vCPUs (AMD EPYC).", "r²SCAN single point, 2 runs (48 atoms): 4 s (32 k-points) and 9 s (120 k-points) on 16 vCPUs (AMD EPYC).", "r²SCAN single point with band energies, 3 runs (48 atoms, 32 k-points): from 8 s (bands at 41 k-points) to 11 s (bands at 74 k-points) on 16 vCPUs (AMD EPYC), summing to 27 s.", "r²SCAN+SOC single point with band energies (48 atoms, 32 k-points, with a search for the band edges over many further k-points): 12 s on 16 vCPUs (AMD EPYC).", "Together these used 18 vCPU-minutes.", "Of these, the runs added for a study of the band edges with spin–orbit coupling (methods run: r²SCAN, r²SCAN+SOC) used 14 vCPU-minutes.", "A calculation may also rest on runs that weren't added for it."]}}